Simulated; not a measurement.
{"formula": "C15H12O7", "space_group": "P-1", "property": "effective masses", "method": {"name": "r²SCAN+rVV10 without spin–orbit coupling or phonons, as the bare bands' conductivity masses, averaged over each edge's carriers at 300 K", "program": "The DFT code and BoltzTraP2 26.3.1"}, "notes": ["A carrier's mass is the harmonic mean over directions.", "The distance to the next band is the least at one k-point, among the states within 0.1 eV of the edge.", "A density-of-states mass gives the effective density of states at 300 K, and can lie under the conductivity mass where a band isn't parabolic.", "Values are capped at 50 mₑ. A heavier mass is only rough, and the interpolation's noise can make it far too light.", "Coordinates of k are in the reciprocal axes of the conventional cell.", "The remaining notes are on the crystal's structure and ground state.", "In a crystal of molecules, the gap in r²SCAN+rVV10 was typically 35 to 45% narrower than by G₀W₀ in our tests."], "structure": {"cell": {"a": 7.791, "b": 8.003, "c": 11.033, "alpha": 70.59, "beta": 85.03, "gamma": 79}, "sites": [["C", "2i", -0.0013, 0.1653, 0.3206], ["C", "2i", 0.1134, 0.9721, 0.6434], ["C", "2i", 0.1654, 0.8881, 0.1212], ["C", "2i", 0.1647, 0.0854, 0.3167], ["C", "2i", 0.1709, 0.8879, 0.3524], ["C", "2i", 0.1878, 0.348, 0.9206], ["C", "2i", 0.2488, 0.6008, 0.3037], ["C", "2i", 0.2542, 0.8042, 0.2494], ["C", "2i", 0.2573, 0.36, 0.0283], ["C", "2i", 0.2692, 0.8211, 0.0202], ["C", "2i", 0.2907, 0.2814, 0.8314], ["C", "2i", 0.3649, 0.3294, 0.4614], ["C", "2i", 0.4356, 0.3021, 0.0499], ["C", "2i", 0.4548, 0.762, 0.0404], ["C", "2i", 0.4686, 0.2296, 0.8508], ["H", "2i", 0.0518, 0.6934, 0.6985], ["H", "2i", 0.0325, 0.8614, 0.128], ["H", "2i", 0.0489, 0.3906, 0.9047], ["H", "2i", 0.157, 0.0344, 0.0906], ["H", "2i", 0.177, 0.4114, 0.0973], ["H", "2i", 0.2422, 0.8161, 0.4416], ["H", "2i", 0.2318, 0.303, 0.4767], ["H", "2i", 0.2349, 0.2721, 0.7477], ["H", "2i", 0.281, 0.1461, 0.294], ["H", "2i", 0.3732, 0.744, 0.8434], ["H", "2i", 0.4273, 0.3002, 0.552], ["H", "2i", 0.4413, 0.2531, 0.4038], ["O", "2i", 0.0074, 0.137, 0.6263], ["O", "2i", 0.1464, 0.5306, 0.2691], ["O", "2i", 0.1983, 0.8206, 0.9242], ["O", "2i", 0.2696, 0.9596, 0.6268], ["O", "2i", 0.3636, 0.5198, 0.3955], ["O", "2i", 0.4315, 0.8326, 0.2381], ["O", "2i", 0.5001, 0.3065, 0.1568]], "relaxed_in": "r²SCAN+rVV10", "starting_structure": "a measured one from the Crystallography Open Database"}, "values": {"electron_mass_mₑ": 3.5, "electron_masses_by_direction_mₑ": {"at 6° from a": 1.6, "at 17° from b": 4.1, "normal to the ab plane": "over 50"}, "electron_density_of_states_mass_mₑ": 4.6, "effective_density_of_conduction_states_at_300_K_per_cm3": 2.5e+20, "conduction_bottom_at": "Γ", "distance_to_the_next_conduction_band_eV": 0.13, "hole_mass_mₑ": 46, "hole_masses_by_direction_mₑ": {"at 5° from [110]": 25, "at 3° from [1−10]": 42, "normal to the ab plane": "over 50"}, "hole_density_of_states_mass_mₑ": 14, "effective_density_of_valence_states_at_300_K_per_cm3": 1.4e+21, "valence_top_at": "zone-boundary point k = (0, 0.5, 0.5)", "distance_to_the_next_valence_band_eV": 0.05}, "ground_state": {"method": "r²SCAN+rVV10", "program": "dft", "energy_above_hull_meV_per_atom": 251, "magnetic_order": "none"}, "notes_on_the_results": {"notes": ["Electrons, whose edge lies at Γ: 1.64 mₑ at 6° from a, 4.07 at 17° from b and 1900 normal to the ab plane, with a harmonic mean of 3.51. Their density-of-states mass, with all bands and valleys, is 4.57 mₑ. At the edge's own wavevector, the next band lies 0.37 eV higher. Among the states within 0.1 eV of the edge, that vertical distance falls to about 0.13 eV.", "Holes, whose edge lies at the zone-boundary point k = (0, 0.5, 0.5): 24.7 mₑ at 5° from [110], 42.2 at 3° from [1−10] and 810 normal to the ab plane, with a harmonic mean of 45.8. Their density-of-states mass, with all bands and valleys, is 14.3 mₑ. At the edge's own wavevector, the next band lies 0.09 eV lower. Among the states within 0.1 eV of the edge, that vertical distance falls to about 0.05 eV."], "on_the_method": {"known_error": "We have no test on crystals of molecules or on bands as narrow as its electrons' and holes', whose masses depend strongly on the functional, and whose real carriers often hop as small polarons."}}, "run_times": {"this_property": ["r²SCAN+rVV10 single point with band energies, 4 runs (68 atoms, 18 k-points): from 37 s (bands at 46 k-points) to 2.6 min (bands at 320 k-points) on 16 vCPUs (Intel Xeon), summing to 6.3 min.", "BoltzTraP2, band interpolation and Boltzmann transport (68 atoms, 5 bands, 306 irreducible k-points): 3 s on 4 vCPUs (AMD EPYC).", "Together these used 1.7 vCPU-hours."]}}